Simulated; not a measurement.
{"formula": "Mg9InBi2", "space_group": "P4/mmm", "property": "surface energy and work function", "of": {"face": "(0 0 1)", "terminations": ["2 Mg, with MgBi at 2.32 Å beneath it as cut", "MgBi, with 2 Mg at 2.38 Å beneath it as cut"]}, "method": {"name": "r²SCAN on a slab", "program": "dft", "known_error": "In our r²SCAN tests, work functions were 0.2 eV too low on average and up to 0.7 (37 faces of 16 crystals), and five elements' mean surface energies within 21% of measurement; compounds' are untested."}, "notes": ["The surface stress is rough: in our test on one face of a metal, it went from 0.8 to 1.9 N/m with the mesh and the thickness.", "The cut breaks 19.6 Mg–Bi (3.22 Å) and 19.6 Mg–Mg (3.26 Å) bonds per nm², for the two new faces together.", "The slab's two sides differ, so its energy and stress are their means, and any pair of numbers is in the order of the terminations.", "The slab is bare and stoichiometric. A learned potential (PET-OMat) chose its cut and starting positions, from which r²SCAN relaxed it, with its middle held. A reconstruction may have been missed, and no other thickness was tried.", "The values leave out spin–orbit coupling."], "structure": {"cell": {"a": 4.52, "c": 13.668}, "sites": [["Mg", "1a", 0, 0, 0], ["Mg", "2e", 0, 0.5, 0.5], ["Mg", "2g", 0, 0, 0.3282], ["Mg", "4i", 0, 0.5, 0.1562], ["In", "1c", 0.5, 0.5, 0], ["Bi", "2h", 0.5, 0.5, 0.3323]], "relaxed_in": "r²SCAN", "starting_structure": "a calculated one from the Alexandria database", "slab": {"atoms": 12, "thickness_A": 13.7, "surface_cell": {"a": 4.52, "b": 4.52, "gamma": 90.0}}}, "values": {"mean_surface_energy_J_per_m2": 0.58, "work_function_eV": [3.94, 3.87], "mean_tensile_surface_stress_averaged_over_directions_N_per_m": 1.9, "outer_atoms_move_out_from_slab_middle_A": [{"Mg": 0.19}, {"Mg": 0.01, "Bi": -0.04}]}, "ground_state": {"method": "r²SCAN", "program": "dft", "energy_above_hull_meV_per_atom": 53, "magnetic_order": "none"}, "notes_on_the_results": {"notes": ["Another cut of this face gives 0.53 J/m², as the mean of its two sides."]}, "run_times": {"this_property": ["The learned potential PET-OMat, first guess at the structure, which DFT may not use (12 atoms): 7 s on 4 vCPUs (Intel Xeon).", "The learned potential PET-OMat, screening and relaxations of candidate slabs, 3 runs (at most 112 atoms): from 40 s (1 face) to 3.7 min (13 faces) on 16 vCPUs (AMD EPYC), summing to 5.2 min.", "r²SCAN relaxation in a fixed cell, 4 runs (cell with vacuum): from 6 s (12 atoms, 64 k-points, 4 steps) to 68 s (36 atoms, 24 k-points, 4 steps) on 16 vCPUs, summing to 2.2 min.", "r²SCAN single point, 5 runs: from 8 s (12 atoms, 720 k-points) to 2.1 min (12 atoms, 900 k-points) on 16 vCPUs, summing to 4.1 min.", "r²SCAN single point, 2 runs (12 atoms, 144 k-points, cell with vacuum): 37 to 60 s each on 4 vCPUs (Intel Xeon).", "Together these used 3.2 vCPU-hours.", "These runs were for 4 cuts of its faces together."]}}